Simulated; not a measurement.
{"step": "CH3CH(CH)NCHCNC(CH3)CH3* → CH3C(CH3)NCCHN* + CH3CHCH*", "face": "CoSi₂(110)", "about": "Part of a network of reactions for the thermal atomic layer deposition of CoSi2 on itself. The slab was cut from the crystal at rev-vdW-DF2's lattice (a = 5.349 Å), and is 7.6 Å thick, with its lowest 60% of atoms held and Co and Si outermost. In rev-vdW-DF2 its surface energy is 16% above that of the lowest face that was tried, (111), at chemical potentials midway between those of the film's equilibria with its two neighbouring solids. In rev-vdW-DF2's tests of this slab with Cl, CO and an adatom, a finer k-mesh than the energies' moved an energy of adsorption by up to 0.03 eV (1.8%), a wider cell (where the site was the same) by 0.02 eV (1.3%), and more held layers by 0.03 eV (1.8%), where the percentages are of those energies' mean size.", "method": "Plane-wave PAW DFT in our DFT code. rev-vdW-DF2 made the structures and vibrations, from starts that learned potentials proposed, and r²SCAN+rVV10, optB88-vdW and RPBE are single points on those structures. optB88-vdW is close kin to rev-vdW-DF2, so their agreement shows little, and RPBE has no dispersion, so it binds large fragments too weakly. A star marks what is adsorbed. Each fragment is alone in its cell on a clean face, where a film that grows is crowded and rough. Energies are electronic, with no zero-point energy unless they say so. The slab is Co40Si80, with its lowest 72 atoms held, in a cell of 1.62 nm² by 25 Å, with a dipole correction. Its k-mesh is 2×2 shifted for structures and 2×2 shifted for energies, which are extrapolated from a Gaussian smearing of 0.2 eV. Each energy had a search for lower electronic states. rev-vdW-DF2's also tested for a magnet, and the other methods have spin only where it found one. Wavenumbers are with the slab held still, so by the reduced mass the stretch of a bond to one of its atoms is too low, by up to about half where that atom is much the lighter. Reactants and products are each at their lowest found, and apart, from runs that aren't among those timed here. Atoms count as bonded within 1.22 times the sum of their covalent radii plus 0.1 Å, and hollows of different stacking aren't told apart.", "search": "The learned potential PET-MAD began 18 scans and 40 guesses with the bonds half made, and refined the lowest, which it also tried at 24 other places. Another learned potential climbed from 32 copies of the lowest tops. DFT tried 2 of the lowest paths, and a lower one may exist. Moves between sites and conformers are taken to be faster than the step. One calculator jumped between all these structures, which is the likely cause of any warning on its trajectory's energy.", "known_errors": ["Against 15 barriers of small molecules on Ru, Rh, Ir and NiAl, derived from measurements (three are those of functionals that match molecular beams, one of them RPBE), the mean absolute error was 0.41 eV (46% of the mean size) in rev-vdW-DF2, 0.50 (55%) in r²SCAN+rVV10, 0.35 (39%) in optB88-vdW and 0.16 (18%) in RPBE. On average rev-vdW-DF2 put the 7 from the gas 0.56 eV (77%) too low, the 5 splittings on the surface 0.29 eV (31%) too low and the 3 recombinations 0.28 eV (22%) too high. In rev-vdW-DF2, 29 differences between them of over 0.2 eV (0.87 on average) were 58% off, and 86% had the right sign. So rev-vdW-DF2 missed our pass mark (0.2 eV and 25%, with differences under 50% off and 85% right in sign). RPBE met it. Trends between faces are barely tested. No measured case had a halogen, a precursor or a large ligand, or was on Mo or a silicide.", "A random 162 steps were searched again on PET-MAD alone, about three times as hard and from another seed. In rev-vdW-DF2 its top was over 0.1 eV lower (about 14% of a typical barrier) in 24, and that much higher in 11. Only 10 of the lower ones were converged saddles that lead to the products, and those were at most 0.5 eV lower.", "As a test of the program alone, VASP made r²SCAN+rVV10 single points on the same structures for 1099 steps of smaller fragments without spin. Its barriers differed from our DFT code's by a mean 0.004 eV (0.6% of their mean size), and by at most 0.03."], "outcome": "The top is a saddle that was converged on DFT's forces, with a negative curvature along its mode. DFT relaxations from its two sides gave the structures before and after it. Those could stop at 0.05 eV/Å, so either may be a shelf and no true minimum.", "top_above_the_reactants_eV": {"rev-vdW-DF2": 0.73, "r²SCAN+rVV10": 0.75, "optB88-vdW": 0.73, "RPBE": 0.71, "range": "0.04 eV, 5% of their mean size (0.02 eV without RPBE)"}, "reaction_energy_eV": {"rev-vdW-DF2": -0.4, "r²SCAN+rVV10": -0.42, "optB88-vdW": -0.39, "RPBE": -0.58, "range": "0.19 eV, 42% of their mean size (0.03 eV without RPBE)", "signs": "agree"}, "rates": {"about": "By transition-state theory, at kT/h over the highest in free energy of the top and the two sides, with no tunnelling, diffusion or count of equivalent paths. Where two fragments meet, a constant is per site, and is to be multiplied by both coverages. The adsorbate's atoms vibrate harmonically on a rigid slab, with imaginary modes and those under 50 cm⁻¹ raised to that, which understates the entropy of what is loosely bound.", "°C": [200, 300, 400], "forward": {"rev-vdW-DF2_zero_point_change_to_the_top_eV": -0.07, "rev-vdW-DF2_prefactor_over_the_top_at_300_°C_per_s": "1.9e+13", "log10_rate_constant_per_s": {"rev-vdW-DF2": [6.2, 7.5, 8.4], "r²SCAN+rVV10": [6.0, 7.3, 8.3], "optB88-vdW": [6.2, 7.5, 8.4], "RPBE": [6.5, 7.7, 8.6], "range": [0.5, 0.4, 0.3], "range_without_RPBE": [0.2, 0.2, 0.1]}}, "backward": {"rev-vdW-DF2_zero_point_change_to_the_top_eV": -0.02, "rev-vdW-DF2_prefactor_over_the_top_at_300_°C_per_s": "4.2e+12", "log10_rate_constant_per_s": {"rev-vdW-DF2": [0.8, 2.9, 4.3], "r²SCAN+rVV10": [0.3, 2.5, 4.0], "optB88-vdW": [0.9, 2.9, 4.4], "RPBE": [-0.9, 1.5, 3.1], "range": [1.8, 1.4, 1.3], "range_without_RPBE": [0.6, 0.4, 0.4]}}}, "in_rev-vdW-DF2": {"apart": {"CH3CH(CH)NCHCNC(CH3)CH3*": "C to 1 Co and 1 Si; N to 1 Co and 1 Si; C to 1 Si; N to 1 Co", "CH3C(CH3)NCCHN*": "N to 1 Co; C to 1 Co and 1 Si; N to 1 Co and 1 Si", "CH3CHCH*": "C to 1 Co and 1 Si; C to 1 Co"}, "along_the_path": {"before": {"eV_against_the_top_on_the_structures_mesh": -0.6, "parting_C3–N9_Å": 1.53, "bonded": "C to 1 Co and 1 Si; N to 1 Co and 1 Si; C to 1 Si; N to 1 Co"}, "top": {"eV_against_the_top_on_the_structures_mesh": 0.0, "parting_C3–N9_Å": 2.01, "bonded": "C to 1 Co and 1 Si (×2); N to 1 Co and 1 Si; N to 1 Co"}, "after": {"eV_against_the_top_on_the_structures_mesh": -0.64, "parting_C3–N9_Å": 2.72, "bonded": "C to 1 Co and 1 Si (×2); C to 1 Co; N to 1 Co and 1 Si; N to 1 Co"}}, "at_the_top": {"bonds_to_the_slab_Å": {"C1–Si(s)": [1.86], "C1–Co(s)": [2.08], "N9–Si(s)": [1.8], "N9–Co(s)": [2.04], "C12–Si(s)": [1.89], "C12–Co(s)": [2.15], "N13–Co(s)": [1.91]}, "own_bonds_Å": {"C1–C3": 1.44, "C3–C5": 1.5, "N9–C10": 1.34, "C10–C12": 1.42, "C12–N13": 1.4, "N13–C14": 1.29, "C14–C15": 1.5, "C14–C19": 1.49}, "bader_charge_e": -2.23, "bader_charges_e": {"C1": -0.87, "C3": 0.07, "C5": 0.03, "N9": -1.42, "C10": 0.48, "C12": -0.35, "N13": -1.22, "C14": 0.64, "C15": 0.02, "C19": 0.02}, "work_function_eV": {"clean": 5.1, "with_it": 3.81}, "d_band_centre_of_the_bonded_atoms_when_clean_eV": -1.15, "largest_move_of_a_slab_atom_Å": 0.26, "wavenumbers_cm-1": "385i 42 77 81 88 97 138 142 184 195 235 254 271 281 304 369 392 418 441 478 488 531 591 649 720 741 779 819 901 916 927 939 996 1006 1055 1076 1122 1155 1183 1216 1245 1264 1344 1351 1355 1357 1367 1407 1412 1422 1426 1428 1439 1626 2930 2931 2939 2975 2981 2986 2987 2991 3015 3027 3031 3036", "structure_Å": "C1 0.00 0.00 1.45; H2 -0.29 1.02 1.71; C3 0.80 -0.72 2.41; H4 0.50 -1.75 2.62; C5 1.46 -0.01 3.55; H6 2.28 -0.59 3.98; H7 1.83 0.99 3.26; H8 0.71 0.12 4.35; N9 2.21 -1.55 1.25; C10 3.42 -1.81 1.75; H11 3.86 -1.10 2.47; C12 4.14 -2.99 1.42; N13 5.39 -3.27 1.99; C14 5.71 -3.60 3.19; C15 4.68 -3.78 4.27; H16 4.82 -4.76 4.75; H17 3.66 -3.72 3.86; H18 4.80 -3.02 5.05; C19 7.14 -3.86 3.53; H20 7.27 -4.89 3.89; H21 7.79 -3.71 2.65; H22 7.48 -3.19 4.34; Co(s) 1.63 0.07 0.15; Si(s) -0.74 -0.94 0.03; Si(s) 1.38 -2.44 -0.08; Co(s) 5.87 -3.06 0.16; Si(s) 3.62 -4.09 -0.02"}}, "notes": ["Whatever has over nine atoms other than H is in a wider cell than the rest. Each energy is taken against its own cell's clean slab."], "run_times": ["a search for a fragment's poses with the learned potential PET-MAD (142 atoms): 2,331 s on 16 vCPUs (Intel Xeon).", "a search for a step's saddles with the learned potential PET-MAD (142 atoms): 1,961 s on 16 vCPUs (Intel Xeon).", "rev-vdW-DF2 search for a saddle and its ends in our DFT code, with the learned potential PET-MAD choosing the steps (142 atoms): 1,076 s on 16 vCPUs (AMD EPYC).", "rev-vdW-DF2 relaxation of a slab in our DFT code (120 atoms): 55 s on 16 vCPUs (AMD EPYC).", "rev-vdW-DF2 single point on a slab in our DFT code, with a search for lower electronic states, 3 runs (120 to 142 atoms): 35 to 1,130 s each on 16 vCPUs (AMD EPYC, Intel Xeon).", "r²SCAN+rVV10 single point on a slab in our DFT code, with a search for lower electronic states, 2 runs (120 to 142 atoms): 339 to 504 s each on 16 vCPUs (Intel Xeon).", "optB88-vdW single point on a slab in our DFT code, with a search for lower electronic states, 2 runs (120 to 142 atoms): 44 to 70 s each on 16 vCPUs (AMD EPYC).", "RPBE single point on a slab in our DFT code, with a search for lower electronic states, 2 runs (120 to 142 atoms): 37 to 92 s each on 16 vCPUs (AMD EPYC, Intel Xeon).", "searches for saddles and their ends with a learned potential, and not DFT (142 atoms): 23 s on one shared H100.", "rev-vdW-DF2 force constants of an adsorbate by finite differences in our DFT code, 4 runs (142 atoms): 776 to 2,425 s each on 16 vCPUs (AMD EPYC, Intel Xeon)."]}